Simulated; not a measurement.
{"formula": "PbV2Cl6", "space_group": "P-31m", "property": "refractive index and optical absorption", "method": {"name": "r²SCAN+U+rVV10 by independent particles, moved to HSE06's gap, without excitons, local fields, phonons or spin–orbit coupling", "program": "dft", "known_error": "We have no test on magnets, and in our tests on 54 other crystals with direct gaps over 1.2 eV, it missed the refractive index measured below the gap by 3% on average."}, "notes": ["In a magnet one shift for all transitions is crude, and those within an ion's own shell, which colour many such crystals, are missing. If p, d or f levels of Pb form a band edge, spin–orbit coupling mixes them, which can brighten a weak or forbidden transition, though not one that parity forbids.", "Spin–orbit coupling, which is left out, narrows the band gap by an estimated 0.67 eV, and may move the onsets by as much. A solar cell's efficiency could be far from this one.", "The onsets share the error of HSE06's gap. In our tests on 44 magnetic insulators of 3d metals, HSE06 missed the measured gap, mostly an edge of absorption, by 0.7 eV on average, and was usually too wide.", "The remaining notes are on the crystal's structure and ground state.", "In our tests on five chlorides and bromides, the gap in r²SCAN with a U was up to 1.5 eV too narrow.", "With spin–orbit coupling a gap in r²SCAN+U+rVV10 is usually too narrow, so it needn't be nearer the real one than the gap without.", "r²SCAN+U+rVV10 can choose the wrong magnetic order, or give one to a crystal that really has none."], "values": {"refractive_index_at_long_wavelengths": 1.96, "electronic_permittivity": 3.85, "refractive_index_at_589_nm": 2.02, "refractive_index_at_589_nm_by_polarisation": {"across c": 2.02, "along c": 2.03}, "birefringence_at_long_wavelengths": 0.006, "birefringence_at_589_nm": 0.01, "abbe_number": 20, "onset_of_direct_absorption_at_1_per_μm_eV": 3.51, "onset_above_band_gap_eV": 0.13, "onset_of_direct_absorption_at_10_per_μm_eV": 3.79, "direct_absorption_at_589_nm_per_μm": 0, "efficiency_of_an_ideal_solar_cell_0.5_μm_thick_by_direct_absorption_percent": 1.2}, "structure": {"cell": {"a": 6.419, "c": 6.209}, "sites": [["Pb", "1a", 0, 0, 0], ["V", "2d", "1/3", "2/3", 0.5], ["Cl", "6k", 0.365, 0, 0.2714]], "relaxed_in": "r²SCAN+U+rVV10 (U = 1 eV on V)", "starting_structure": "a calculated one from the Alexandria database"}, "ground_state": {"method": "r²SCAN+U+rVV10", "program": "dft", "energy_above_hull_meV_per_atom": 33, "magnetic_order": "antiferromagnetic"}, "notes_on_the_results": {"notes": ["Every transition is moved up by 0.77 eV, which makes the least direct gap 3.44 eV, as in HSE06. The band gap in HSE06 is 3.38 eV, and without phonons nothing is absorbed between the two.", "The transition across r²SCAN+U+rVV10's least direct gap is weak: its Kane energy 2|p|²/m is 0.01 eV, as a mean over polarisations (0.02 across c and 0.00 along c). The first transition at that point whose mean Kane energy is 1 eV or more lies 2.70 eV higher.", "The polarisations' onsets lie close together: their spread, from where one reaches 1 per μm to where all do, is 0.06 eV.", "Up to 10 eV, the mean ε₂, smoothed by 0.1 eV, has peaks of 1.8 at 4.0 eV, 5.4 at 7.3 eV and 5.4 at 8.0 eV."]}, "run_times": {"this_property": ["HSE06 single point with band energies (18 atoms, 32 k-points, bands at 2 k-points, spin-polarised): 90 s on 16 vCPUs (Intel Xeon).", "r²SCAN+U+rVV10 single point with independent-particle optics (18 atoms, 108 k-points, 183 bands, k·p interpolation between the k-points, spin-polarised): 85 s on 16 vCPUs (Intel Xeon).", "r²SCAN+U+rVV10 single point with independent-particle optics (18 atoms, 108 k-points, 1 k-point for the optics, 56 empty bands, spin-polarised): 30 s on 16 vCPUs (Intel Xeon).", "Together these used 55 vCPU-minutes."]}}